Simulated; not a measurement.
{"formula": "BaSr2CoO5", "space_group": "I4/mcm", "property": "phonon spectrum", "method": {"name": "harmonic phonons by finite displacements in r²SCAN+U", "program": "The DFT code for the forces and phonopy 4.13 for the interpolation, with our own scripts for the force constants and sums", "known_error": "In our tests of r²SCAN on magnetic insulators, mostly with a U, the highest optical frequency at Γ, without any longitudinal shift, was typically 1% from the measured one and at worst 35% (17 crystals), and the entropy, which lacks the spins' part, up to 22% too low (4)."}, "notes": ["The force constants are from frozen waves at 4 distinct wavevectors, on a superlattice that is at least 13 Å across.", "The LO–TO splitting is from Born charges and ε∞ found by perturbation theory with PBEsol+U, on the crystal as relaxed in PBEsol+U, with a U of 3.32 eV on Co, so the longitudinal modes and the highest frequency are less sure than the rest.", "The sums over the modes are given whether or not the crystal survives to each temperature, and leave out anharmonicity, thermal expansion and the spins' part.", "An instability between the calculated wavevectors could be missed, as could a weak one to a uniform strain.", "The Debye temperature is that of a Debye spectrum with the same mean frequency, and can lie far from the usual one, which rests on the sound waves.", "The dispersion's lines are in the reciprocal axes of the conventional cell, and run from Γ up to the wave that doubles the primitive cell. A point with * is interpolated, which is least sure for the lowest branches, and can make a real mode imaginary. At ζ = 0 the longitudinal modes have their shift for that direction.", "Wavevectors q are in the reciprocal axes of the conventional cell.", "The remaining notes are on the crystal's structure and ground state.", "In our tests on oxides, the gap in r²SCAN with a U missed measured ones by 0.5 eV on average, and was about as often too wide as too narrow.", "r²SCAN+U can choose the wrong magnetic order, or give one to a crystal that really has none."], "values": {"has_imaginary_modes": false, "highest_frequency_cm-1": 738, "optical_frequencies_at_gamma_cm-1": [70, 85, 85, 88, 98, 106, 106, 112, 112, 126, 126, 135, 141, 144, 152, 152, 159, 159, 171, 171, 171, 171, 176, 176, 186, 195, 205, 207, 215, 248, 263, 263, 273, 274, 274, 304, 304, 326, 354, 360, 362, 362, 376, 647, 647, 665, 665, 682, 692, 709, 711], "frequencies_at_zone_boundary_cm-1": {"q = (1/2, 0, 1/2)": [66, 66, 72, 72, 94, 94, 103, 103, 111, 111, 122, 122, 128, 128, 133, 133, 138, 138, 151, 151, 163, 163, 165, 165, 182, 182, 191, 191, 197, 197, 223, 223, 265, 265, 289, 289, 294, 294, 308, 308, 329, 329, 353, 353, 363, 363, 645, 645, 673, 673, 703, 703, 712, 712], "q = (0, 0, 1)": [70, 70, 79, 86, 86, 88, 90, 93, 93, 95, 111, 111, 132, 132, 132, 139, 139, 146, 148, 163, 163, 163, 167, 170, 170, 184, 189, 189, 200, 202, 243, 255, 255, 255, 288, 288, 292, 307, 308, 308, 308, 334, 347, 351, 351, 373, 639, 639, 675, 675, 683, 705, 718, 738], "q = (1/2, 1/2, 0)": [71, 73, 77, 87, 93, 95, 97, 97, 105, 106, 107, 110, 125, 132, 136, 144, 144, 148, 155, 157, 158, 164, 168, 173, 179, 183, 184, 191, 193, 207, 209, 214, 246, 269, 286, 291, 292, 298, 301, 307, 313, 330, 341, 347, 365, 398, 639, 654, 664, 683, 683, 703, 708, 723]}, "dispersion_cm-1": {"(ζ, 0, 0)": {"ζ = 0": [0, 0, 0, 70, 85, 85, 88, 98, 106, 106, 112, 112, 126, 131, 135, 141, 144, 152, 157, 159, 159, 171, 171, 171, 176, 176, 186, 195, 204, 205, 207, 215, 248, 263, 266, 273, 274, 304, 304, 326, 334, 354, 360, 362, 366, 376, 647, 647, 665, 682, 685, 692, 709, 711], "ζ = 1/2*": [62, 65, 75, 82, 85, 94, 99, 104, 108, 118, 123, 124, 127, 127, 133, 136, 137, 140, 141, 147, 153, 160, 168, 171, 177, 179, 188, 193, 195, 206, 225, 228, 251, 279, 281, 289, 294, 297, 298, 304, 328, 339, 356, 359, 360, 363, 642, 649, 670, 684, 684, 708, 713, 714], "ζ = 1": [70, 70, 79, 86, 86, 88, 90, 93, 93, 95, 111, 111, 132, 132, 132, 139, 139, 146, 148, 163, 163, 163, 167, 170, 170, 184, 189, 189, 200, 202, 243, 255, 255, 255, 288, 288, 292, 307, 308, 308, 308, 334, 347, 351, 351, 373, 639, 639, 675, 675, 683, 705, 718, 738]}, "(ζ, ζ, 0)": {"ζ = 0": [0, 0, 0, 70, 85, 85, 88, 98, 106, 106, 112, 112, 126, 131, 135, 141, 144, 152, 157, 159, 159, 171, 171, 171, 176, 176, 186, 195, 204, 205, 207, 215, 248, 263, 266, 273, 274, 304, 304, 326, 334, 354, 360, 362, 366, 376, 647, 647, 665, 682, 685, 692, 709, 711], "ζ = 1/4*": [48, 50, 72, 76, 86, 90, 94, 103, 104, 111, 115, 124, 130, 132, 133, 134, 138, 148, 152, 153, 163, 166, 166, 167, 176, 182, 189, 195, 203, 209, 209, 218, 227, 271, 280, 282, 292, 292, 301, 319, 334, 341, 344, 354, 370, 385, 643, 651, 665, 682, 683, 703, 709, 715], "ζ = 1/2": [71, 73, 77, 87, 93, 95, 97, 97, 105, 106, 107, 110, 125, 132, 136, 144, 144, 148, 155, 157, 158, 164, 168, 173, 179, 183, 184, 191, 193, 207, 209, 214, 246, 269, 286, 291, 292, 298, 301, 307, 313, 330, 341, 347, 365, 398, 639, 654, 664, 683, 683, 703, 708, 723]}, "(0, 0, ζ)": {"ζ = 0": [0, 0, 0, 70, 85, 85, 88, 106, 106, 111, 112, 112, 126, 126, 135, 141, 144, 152, 152, 159, 159, 171, 171, 171, 171, 176, 176, 192, 195, 205, 215, 248, 263, 263, 273, 274, 274, 292, 304, 304, 330, 354, 360, 362, 362, 376, 647, 647, 665, 665, 692, 709, 710, 711], "ζ = 1/2*": [44, 44, 70, 78, 87, 87, 88, 101, 101, 113, 113, 123, 123, 123, 123, 134, 145, 147, 147, 163, 164, 164, 171, 172, 173, 173, 187, 187, 202, 208, 229, 246, 259, 259, 274, 274, 287, 294, 310, 310, 333, 338, 357, 357, 360, 364, 642, 642, 671, 671, 687, 704, 714, 728], "ζ = 1": [70, 70, 79, 86, 86, 88, 90, 93, 93, 95, 111, 111, 132, 132, 132, 139, 139, 146, 148, 163, 163, 163, 167, 170, 170, 184, 189, 189, 200, 202, 243, 255, 255, 255, 288, 288, 292, 307, 308, 308, 308, 334, 347, 351, 351, 373, 639, 639, 675, 675, 683, 705, 718, 738]}}, "density_of_states": {"bin_width_cm-1": 40, "percent_of_modes": [0, 6, 15, 16, 16, 5, 5, 10, 8, 3, 0, 0, 0, 0, 0, 0, 7, 7, 1]}, "mean_frequency_cm-1": 265, "mean_frequency_by_element_cm-1": {"Ba": 96, "Sr": 139, "Co": 307, "O": 341}, "debye_temperature_of_the_mean_frequency_K": 509, "widest_gap_cm-1": 241, "branch_groups": [{"branches": 46, "range_cm-1": [0, 398], "kinetic_energy_percent": {"O": 51, "Sr": 26, "Ba": 13, "Co": 10}}, {"branches": 2, "range_cm-1": [639, 654], "kinetic_energy_percent": {"O": 79, "Co": 21}}, {"branches": 6, "range_cm-1": [664, 738], "kinetic_energy_percent": {"O": 86, "Co": 14}}], "zero_point_energy_meV_per_atom": 49.3, "vibrational_free_energy_meV_per_atom": {"50 K": 49, "100 K": 46, "200 K": 32, "298 K": 9, "600 K": -103, "1000 K": -307}, "vibrational_entropy_J_per_K_mol_atoms": {"50 K": 2.3, "100 K": 8.2, "200 K": 18.9, "298 K": 26.9, "600 K": 42.7, "1000 K": 55.1}, "isochoric_heat_capacity_J_per_K_mol_atoms": {"50 K": 5.2, "100 K": 12.1, "200 K": 18.5, "298 K": 21.1, "600 K": 23.8, "1000 K": 24.5}, "isochoric_specific_heat_at_298_K_J_per_g_K": 0.422, "mean_on_site_force_constant_N_per_m": {"Ba": 86, "Sr": 112, "Co": 471, "O": 147}, "rms_displacement_along_one_axis_at_298_K_Å": {"Ba": 0.088, "Sr": 0.081, "Co": 0.07, "O": 0.107}, "rms_displacement_along_one_axis_at_0_K_Å": {"Ba": 0.038, "Sr": 0.04, "Co": 0.038, "O": 0.066}, "rms_displacement_by_axis_at_298_K_Å": {"Ba": {"c": 0.094, "perpendicular to c": 0.085}, "Sr": {"c": 0.081, "perpendicular to c": 0.081}, "Co": {"c": 0.063, "perpendicular to c": 0.073}, "O": {"c": 0.106, "perpendicular to c": 0.107}}}, "structure": {"cell": {"a": 6.99, "c": 11.319}, "sites": [["Ba", "4a", 0, 0, 0.25], ["Sr", "8h", 0.1769, 0.6769, 0], ["Co", "4b", 0, 0.5, 0.25], ["O", "4c", 0, 0, 0], ["O", "16l", 0.1397, 0.6397, 0.3506]], "relaxed_in": "r²SCAN+U (U = 2.3 eV on Co)", "starting_structure": "a calculated one from the Alexandria database"}, "ground_state": {"method": "r²SCAN+U", "program": "dft", "energy_above_hull_meV_per_atom": 0, "magnetic_order": "antiferromagnetic"}, "notes_on_the_results": {"notes": ["The optical frequencies at Γ are without the shift of the longitudinal modes, which takes none above the highest.", "The zone's boundary is listed only where a wave doubles the cell. The softest mode there has 61% of its kinetic energy on Ba and 29% on Sr. Ba moves furthest.", "The forces are those of its calculated antiferromagnetic order at 0 K."]}, "run_times": {"this_property": ["r²SCAN+U single point, 42 runs (spin-polarised): from 34 s (36 atoms, 108 k-points) to 3.5 min (72 atoms, 54 k-points) on 16 vCPUs (AMD EPYC), summing to 89 min.", "PBEsol+U single point, 2 runs (36 atoms, 16 k-points, spin-polarised): 21 to 23 s each on 4 vCPUs (AMD EPYC).", "PBEsol+U single point, 2 runs (36 atoms, spin-polarised): 18 s (72 k-points) and 25 s (128 k-points) on 16 vCPUs (AMD EPYC).", "PBEsol+U search for the lowest filling of the orbitals (36 atoms, 8 k-points, spin-polarised, light settings): 14 s on 4 vCPUs (AMD EPYC).", "PBEsol+U relaxation (36 atoms, 36 k-points, spin-polarised, 6 steps): 20 s on 16 vCPUs (AMD EPYC).", "PBEsol+U single point with band energies, 2 runs (36 atoms, 72 k-points, spin-polarised): 22 s (bands at 3 k-points) and 35 s (bands at 45 k-points) on 16 vCPUs (AMD EPYC).", "PBEsol+U DFPT permittivity and Born charges with their ground state (36 atoms, 72 k-points, 144-point k-mesh for the density and further k-points of its own for the field's response, spin-polarised): 3.1 min on 32 vCPUs (AMD EPYC).", "phonopy, phonon spectrum and thermal properties from given force constants (18 atoms): 7 s on 4 vCPUs (Intel Xeon).", "phonopy, phonon density of states from given force constants (18 atoms): 3 s on 4 vCPUs (Intel Xeon).", "phonopy, phonon dispersion from given force constants (18 atoms): 2 s on 4 vCPUs (Intel Xeon).", "Together these used 26 vCPU-hours."]}}